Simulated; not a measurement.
{"formula": "CsRbPd2O4", "space_group": "Amm2", "property": "electric field gradients and quadrupole couplings", "method": {"name": "r²SCAN", "program": "dft", "known_error": "In our tests on 74 crystals, none a known magnet or with a U, 83 quadrupole couplings lay typically 10% from the measured ones, but small ones can be far off, and in four salts with nearly degenerate d orbitals Fe's Mössbauer splittings were mostly 1.6 to 3 times too large."}, "notes": ["The gradients are for atoms at rest. Vzz is the tensor's principal value of largest size. A coupling is the size of eQVzz/h, for the isotope's tabulated quadrupole moment Q (Stone, IAEA, INDC(NDS)-0833, 2021). A site's number counts its element's sites in the structure's order.", "The gradients are those of the magnetic state, whose order, uneven filling of the orbitals or slight distortion can give a site a gradient or an asymmetry that the structure's symmetry forbids. Where it makes a site's atoms differ, the largest is given. An NQR line leaves out the hyperfine field of that order, which would split it.", "The remaining notes are on the crystal's structure and ground state.", "Without a U, r²SCAN can turn an insulating oxide or halide with moments into a metal.", "r²SCAN can give a metal moments that are too large, or that the real one lacks, and can choose the wrong order."], "caution": "Some of these results are doubtful; see the notes after them.", "values": {"sites": {"Cs": {"Vzz_1e21_V_per_m2": 5.49, "asymmetry": 0.39, "isotope": "133Cs", "quadrupole_coupling_size_MHz": 0.455, "highest_NQR_line_MHz": 0.096}, "Rb": {"Vzz_1e21_V_per_m2": 2.68, "asymmetry": 0.59, "Vzz_axis": "along a", "isotope": "87Rb", "quadrupole_coupling_size_MHz": 8.66, "highest_NQR_line_MHz": 4.57}, "Pd1": {"Vzz_1e21_V_per_m2": null}, "Pd2": {"Vzz_1e21_V_per_m2": null}, "O1": {"Vzz_1e21_V_per_m2": -2.34, "asymmetry": 0.4, "isotope": "17O", "quadrupole_coupling_size_MHz": 1.45, "highest_NQR_line_MHz": 0.422}, "O2": {"Vzz_1e21_V_per_m2": 2.19, "asymmetry": 0.88, "isotope": "17O", "quadrupole_coupling_size_MHz": 1.36, "highest_NQR_line_MHz": 0.366}}}, "structure": {"cell": {"a": 5.9, "b": 5.008, "c": 12.34}, "sites": [["Cs", "2a", 0, 0, 0], ["Rb", "2b", 0.5, 0, 0.3839], ["Pd", "2a", 0, 0, 0.6936], ["Pd", "2b", 0.5, 0, 0.689], ["O", "4c", 0.2472, 0, 0.5859], ["O", "4c", 0.2563, 0, 0.7965]], "relaxed_in": "r²SCAN", "starting_structure": "a calculated one from the Open Quantum Materials Database"}, "ground_state": {"method": "r²SCAN", "program": "dft", "energy_above_hull_meV_per_atom": 51, "magnetic_order": "ferromagnetic", "kind_of_order_is_decided_in_this_method": false}, "notes_on_the_results": {"notes": ["In 10²¹ V/m², Vzz comes out as −7.99 (asymmetry 0.82) at Pd1 and +10.8 (asymmetry 0.75) at Pd2. That isn't given as a value, since it's what is left of large parts that cancel, on which our codes have disagreed.", "At Cs, O1 and O2, a coarser mesh of k-points may change the gradient by up to a quarter, or by 0.04 × 10²¹ V/m² where it is small.", "Where the asymmetry is near 1, Vzz's sign and axis say little.", "The remaining notes are on the crystal's structure and ground state.", "The magnetic order is undecided, since the lowest states are too close to rank with confidence."]}, "run_times": {"this_property": ["r²SCAN single point with electric field gradients, 2 runs (8 atoms, spin-polarised): 62 s (1,120 k-points) and 2.1 min (2,240 k-points) on 16 vCPUs (Intel Xeon)."]}}